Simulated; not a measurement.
{"material": "Zr₃In on 3C-SiC(110)", "family": "contacts to silicon carbide", "design": {"semiconductor": "3C-SiC", "face": "(110)", "contact": "Zr3In"}, "name": "Zr₃In on 3C-SiC(110)", "semiconductor": "3C-SiC", "semiconductor_face": "(110)", "contact": "Zr3In", "contact_structure": "relaxed from COD 1539279", "contact_space_group": "Pm-3m", "spin": "none, so any magnetic order is left out", "terminating_element": null, "segregated_element": null, "method": "Periodic cells of alternating semiconductor and contact, each with two interfaces and its own orientation of the contact, which takes the strain. The learned potential PET-MAD chose each cell's endings and arrangement. Our DFT code then relaxed all but the semiconductor's middle in r²SCAN (PAW, 480 eV). A barrier joins r²SCAN's Fermi level to the bulk's HSE06 band edges through the electrostatic potential in that middle, with spin–orbit coupling in the valence edge. It and the interface energy are means of the cell's two interfaces. The interface energy is against the bulk semiconductor and the strained contact, whose strain energy is the learned potential's, at the chemical potentials given, which are in the middle of any range that is left free, and against the pure element for any added atoms. That with no reservoir has each cell at the potentials that favour it least, of those that the two crystals allow. A relaxation has settled once its forces are under 0.12 eV/Å and the next step promises under 0.03 eV, or once they are under 0.35 eV/Å and two steps have gained under 0.03 eV.", "check_against_measurements": {"summary": "This method failed its comparison with measurements on such contacts. Against 8 published barriers of cleanly laid or reacted contacts on bare 6H-SiC, it was 0.39 eV off (root mean square), and 0.18 eV too high on average. Seven more, on oxygen-covered 3C-SiC, were 0.71 eV too low. Over all 15, the difference between two contacts was 0.51 eV off, which is worse than the 0.41 eV of predicting none, and had the right sign in only 12 of 23 pairs that differ by 0.2 eV or more. Most compounds, and interface energies, are unchecked. The calculated gaps are 0.11 to 0.14 eV under the measured ones in Hara's thesis (Kyoto University). So these values are this method's, and aren't known to be a real contact's.", "properties": {}}, "notes": ["every interface is clean and at 0 K; the search lets the outer 3 to 4 Å of each crystal mix, which for a reactive metal can take up most or all of the contact, as that may be only 11 Å thick", "the search is short and can miss the lowest arrangement, and the barriers have no image lowering or band bending", "the k-mesh is shifted to leave out the zone's centre, so states at a band's very edge aren't sampled; a negative barrier means that the Fermi level lies in the band, and its size is rough", "VASP supplied the band edges' small steps from the k-mesh to the true extrema, and the spin–orbit shift"], "caution": "Some of these results are doubtful; see the notes after them.", "electron_barrier_eV": 0.57, "hole_barrier_eV": 1.65, "hse06_band_gap_eV": 2.22, "interface_energy_J_per_m2": 1.22, "interface_energy_with_no_reservoir_J_per_m2": 1.42, "values_are": "means over the cells", "cells_without_a_result": 0, "barrier_standard_error_eV": 0.27, "barrier_standard_error_is": "from the 0.27 eV by which such a contact's cells usually scatter", "chemical_potentials_against_the_elements_eV": {"Si": -0.36, "C": -0.36, "Zr": -0.2, "In": -0.61}, "cells": [{"contact_face": "(110)", "contact_strains_percent": [-2.5, -2.5], "area_angstrom2": 53.6, "formula": "C51In8Si52Zr29", "electron_barrier_eV": 0.57, "hole_barrier_eV": 1.65, "interface_energy_J_per_m2": 1.22, "k_mesh": [4, 4, 1], "largest_force_eV_per_angstrom": 0.077, "relaxation_settled": true, "thickest_mixed_layer_angstrom": 2.3, "contact_atoms": 37, "contact_atoms_over_3.6_angstrom_from_the_semiconductors": 18, "structure_from_the_learned_potential": {"lattice_angstrom": [[6.157, 4.354, 0.0], [-6.157, 4.354, 0.0], [0.663, -1.846, 35.375]], "species": ["Zr", "Zr", "Zr", "Zr", "In", "Zr", "Zr", "In", "Si", "Si", "C", "Zr", "Zr", "Zr", "Zr", "Zr", "C", "C", "Si", "C", "C", "Si", "Si", "Si", "C", "Si", "Si", "Si", "C", "Si", "C", "C", "Si", "C", "Si", "C", "Si", "C", "Si", "C", "Si", "C", "Si", "C", "Si", "C", "Si", "C", "Si", "C", "Si", "C", "Si", "C", "Si", "C", "Si", "C", "Si", "C", "Si", "C", "Si", "C", "Si", "C", "Si", "C", "Si", "C", "Si", "C", "Si", "C", "Si", "C", "Si", "C", "Si", "C", "Si", "C", "Si", "C", "Si", "C", "Si", "C", "Si", "C", "Si", "C", "Si", "C", "Si", "C", "Si", "C", "Si", "C", "Si", "C", "Si", "C", "C", "C", "Si", "Si", "C", "Si", "Si", "C", "Si", "C", "C", "Zr", "Zr", "Zr", "Si", "Zr", "Zr", "In", "In", "Zr", "Zr", "Zr", "Zr", "Zr", "In", "In", "Zr", "Zr", "Zr", "Zr", "Zr", "Zr", "In", "In", "Zr", "Zr"], "cartesian_positions_angstrom": [[-2.736, 2.757, -14.772], [0.277, 7.018, -14.727], [0.471, 2.763, -14.635], [3.43, 2.664, -14.16], [-1.129, 0.764, -13.167], [1.861, 5.166, -13.072], [-4.333, 4.546, -13.056], [-1.185, 4.647, -12.715], [1.541, 2.733, -12.103], [3.71, 3.918, -11.342], [-4.559, 4.05, -10.967], [-0.021, 6.945, -10.9], [-2.994, 2.515, -10.754], [-3.065, 5.65, -10.357], [0.049, 1.164, -10.298], [1.466, 4.272, -9.817], [-0.026, 7.815, -8.56], [-3.016, 3.422, -8.555], [1.536, 6.766, -8.503], [0.047, 3.145, -8.451], [3.011, 3.17, -8.447], [-1.477, 6.651, -8.432], [-1.571, 2.248, -8.384], [1.552, 2.056, -8.243], [1.533, 5.453, -7.05], [3.071, 4.337, -6.97], [-0.004, 4.34, -6.972], [-3.039, 4.368, -6.954], [-1.502, 5.461, -6.934], [-0.027, 0.014, -6.942], [4.582, 5.437, -6.904], [-4.613, 5.361, -6.774], [1.539, 6.53, -5.421], [0.004, 3.274, -5.401], [-1.536, 6.533, -5.384], [-3.068, 3.262, -5.408], [-1.543, 2.177, -5.377], [3.072, 3.274, -5.396], [1.541, 2.184, -5.344], [-0.007, 7.612, -5.405], [-3.079, 4.354, -3.848], [1.539, 5.442, -3.848], [0.0, 0.0, -3.848], [-1.539, 5.442, -3.848], [0.0, 4.354, -3.848], [-1.539, 1.088, -3.848], [3.079, 4.354, -3.848], [1.539, 1.088, -3.848], [-1.539, 6.531, -2.309], [-3.079, 3.265, -2.309], [1.539, 2.177, -2.309], [0.0, 7.619, -2.309], [1.539, 6.531, -2.309], [0.0, 3.265, -2.309], [-1.539, 2.177, -2.309], [3.079, 3.265, -2.309], [-6.157, 4.354, -0.77], [-1.539, 5.442, -0.77], [3.079, 4.354, -0.77], [1.539, 1.088, -0.77], [-3.079, 4.354, -0.77], [1.539, 5.442, -0.77], [0.0, 4.354, -0.77], [-1.539, 1.088, -0.77], [1.539, 2.177, 0.77], [0.0, 7.619, 0.77], [-1.539, 2.177, 0.77], [3.079, 3.265, 0.77], [-1.539, 6.531, 0.77], [-3.079, 3.265, 0.77], [1.539, 6.531, 0.77], [0.0, 3.265, 0.77], [3.079, 4.354, 2.309], [1.539, 1.088, 2.309], [0.0, 4.354, 2.309], [-1.539, 1.088, 2.309], [-6.157, 4.354, 2.309], [-1.539, 5.442, 2.309], [-3.079, 4.354, 2.309], [1.539, 5.442, 2.309], [-1.539, 2.177, 3.848], [3.079, 3.265, 3.848], [1.539, 6.531, 3.848], [0.0, 3.265, 3.848], [1.539, 2.177, 3.848], [0.0, 7.619, 3.848], [-1.539, 6.531, 3.848], [-3.079, 3.265, 3.848], [-0.004, 4.351, 5.39], [-1.533, 1.082, 5.408], [-3.077, 4.351, 5.379], [1.532, 5.445, 5.397], [3.073, 4.362, 5.392], [-4.613, 5.445, 5.377], [0.009, -0.001, 5.389], [-1.541, 5.443, 5.374], [-1.553, 6.544, 6.912], [-3.079, 3.225, 6.905], [1.551, 2.181, 6.922], [3.083, 3.271, 6.931], [-1.538, 2.161, 6.96], [-0.002, 3.246, 6.947], [1.539, 6.503, 6.982], [-0.006, 7.605, 6.936], [-1.562, 5.477, 8.369], [-4.598, 5.384, 8.363], [-3.038, 4.36, 8.391], [-0.04, 4.439, 8.419], [1.55, 5.403, 8.467], [0.012, 0.024, 8.433], [3.051, 4.316, 8.51], [-1.548, 1.128, 8.579], [-1.885, 2.776, 9.941], [-0.247, 3.72, 10.179], [2.946, 3.37, 10.191], [1.228, 1.933, 10.325], [-1.718, 5.85, 10.56], [1.433, 5.125, 10.739], [0.43, 7.606, 10.505], [4.49, 4.749, 11.06], [-0.558, 3.179, 12.484], [2.647, 3.03, 12.786], [-3.514, 3.121, 12.512], [-0.364, 7.239, 13.022], [0.984, 0.942, 14.21], [4.147, 5.222, 14.308], [-2.033, 5.176, 14.287], [1.114, 5.168, 14.298], [-0.494, 3.063, 15.905], [-0.494, 7.376, 16.0], [2.607, 2.999, 15.949], [-3.6, 3.092, 15.812], [4.112, 5.249, 17.52], [-2.026, 5.191, 17.618], [1.02, 0.884, 17.503], [1.068, 5.209, 17.528], [-3.595, 3.087, 19.139], [2.596, 3.006, 19.15], [-0.51, 3.051, 19.277], [-0.513, 7.388, 19.175]]}, "structure_relaxed_in_r2scan": {"lattice_angstrom": [[6.157, 4.354, 0.0], [-6.157, 4.354, 0.0], [0.616, -1.806, 35.324]], "species": ["Zr", "Zr", "Zr", "Zr", "In", "Zr", "Zr", "In", "Si", "Si", "C", "Zr", "Zr", "Zr", "Zr", "Zr", "C", "C", "Si", "C", "C", "Si", "Si", "Si", "C", "Si", "Si", "Si", "C", "Si", "C", "C", "Si", "C", "Si", "C", "Si", "C", "Si", "C", "Si", "C", "Si", "C", "Si", "C", "Si", "C", "Si", "C", "Si", "C", "Si", "C", "Si", "C", "Si", "C", "Si", "C", "Si", "C", "Si", "C", "Si", "C", "Si", "C", "Si", "C", "Si", "C", "Si", "C", "Si", "C", "Si", "C", "Si", "C", "Si", "C", "Si", "C", "Si", "C", "Si", "C", "Si", "C", "Si", "C", "Si", "C", "Si", "C", "Si", "C", "Si", "C", "Si", "C", "Si", "C", "C", "C", "Si", "Si", "C", "Si", "Si", "C", "Si", "C", "C", "Zr", "Zr", "Zr", "Si", "Zr", "Zr", "In", "In", "Zr", "Zr", "Zr", "Zr", "Zr", "In", "In", "Zr", "Zr", "Zr", "Zr", "Zr", "Zr", "In", "In", "Zr", "Zr"], "cartesian_positions_angstrom": [[-2.716, 2.674, -14.783], [0.365, 6.992, -14.817], [0.475, 2.68, -14.601], [3.441, 2.591, -14.179], [-1.132, 0.667, -13.162], [1.837, 5.135, -13.05], [-4.323, 4.511, -13.059], [-1.201, 4.6, -12.686], [1.572, 2.686, -12.103], [3.664, 3.863, -11.352], [-4.569, 4.055, -10.963], [-0.01, 6.957, -10.89], [-3.006, 2.481, -10.81], [-3.036, 5.634, -10.312], [0.045, 1.209, -10.287], [1.466, 4.274, -9.822], [-0.02, 7.843, -8.567], [-3.026, 3.447, -8.567], [1.541, 6.782, -8.52], [0.041, 3.122, -8.475], [3.012, 3.162, -8.457], [-1.46, 6.648, -8.432], [-1.601, 2.245, -8.41], [1.55, 2.049, -8.236], [1.532, 5.456, -7.05], [3.071, 4.333, -6.974], [-0.005, 4.332, -6.982], [-3.045, 4.377, -6.948], [-1.501, 5.462, -6.932], [-0.024, 0.028, -6.936], [4.577, 5.446, -6.913], [-4.612, 5.373, -6.763], [1.536, 6.533, -5.422], [0.002, 3.272, -5.4], [-1.534, 6.532, -5.385], [-3.07, 3.263, -5.406], [-1.548, 2.176, -5.382], [3.075, 3.274, -5.393], [1.542, 2.188, -5.34], [-0.008, 7.616, -5.402], [-3.079, 4.354, -3.848], [1.539, 5.442, -3.848], [0.0, 0.0, -3.848], [-1.539, 5.442, -3.848], [0.0, 4.354, -3.848], [-1.539, 1.088, -3.848], [3.079, 4.354, -3.848], [1.539, 1.088, -3.848], [-1.539, 6.531, -2.309], [-3.079, 3.265, -2.309], [1.539, 2.177, -2.309], [0.0, 7.619, -2.309], [1.539, 6.531, -2.309], [0.0, 3.265, -2.309], [-1.539, 2.177, -2.309], [3.079, 3.265, -2.309], [-6.157, 4.354, -0.77], [-1.539, 5.442, -0.77], [3.079, 4.354, -0.77], [1.539, 1.088, -0.77], [-3.079, 4.354, -0.77], [1.539, 5.442, -0.77], [0.0, 4.354, -0.77], [-1.539, 1.088, -0.77], [1.539, 2.177, 0.77], [0.0, 7.619, 0.77], [-1.539, 2.177, 0.77], [3.079, 3.265, 0.77], [-1.539, 6.531, 0.77], [-3.079, 3.265, 0.77], [1.539, 6.531, 0.77], [0.0, 3.265, 0.77], [3.079, 4.354, 2.309], [1.539, 1.088, 2.309], [0.0, 4.354, 2.309], [-1.539, 1.088, 2.309], [-6.157, 4.354, 2.309], [-1.539, 5.442, 2.309], [-3.079, 4.354, 2.309], [1.539, 5.442, 2.309], [-1.539, 2.177, 3.848], [3.079, 3.265, 3.848], [1.539, 6.531, 3.848], [0.0, 3.265, 3.848], [1.539, 2.177, 3.848], [0.0, 7.619, 3.848], [-1.539, 6.531, 3.848], [-3.079, 3.265, 3.848], [-0.002, 4.354, 5.392], [-1.532, 1.081, 5.401], [-3.073, 4.354, 5.374], [1.532, 5.449, 5.396], [3.072, 4.363, 5.395], [-4.609, 5.447, 5.378], [0.011, 0.004, 5.387], [-1.539, 5.446, 5.376], [-1.55, 6.551, 6.913], [-3.07, 3.227, 6.889], [1.559, 2.179, 6.923], [3.088, 3.278, 6.938], [-1.533, 2.163, 6.944], [0.006, 3.244, 6.948], [1.539, 6.517, 6.97], [-0.01, 7.618, 6.932], [-1.553, 5.472, 8.364], [-4.595, 5.369, 8.365], [-3.029, 4.359, 8.374], [-0.031, 4.445, 8.413], [1.552, 5.413, 8.454], [0.012, 0.017, 8.451], [3.045, 4.332, 8.514], [-1.555, 1.136, 8.578], [-1.859, 2.743, 9.9], [-0.235, 3.68, 10.168], [2.944, 3.358, 10.177], [1.267, 1.934, 10.318], [-1.74, 5.782, 10.573], [1.392, 5.106, 10.742], [0.389, 7.598, 10.522], [4.456, 4.768, 11.106], [-0.596, 3.12, 12.492], [2.645, 3.018, 12.8], [-3.547, 3.061, 12.519], [-0.374, 7.274, 13.025], [0.948, 0.95, 14.234], [4.134, 5.223, 14.324], [-2.05, 5.132, 14.245], [1.061, 5.141, 14.265], [-0.519, 3.047, 15.898], [-0.513, 7.362, 15.973], [2.579, 2.975, 15.962], [-3.611, 3.084, 15.797], [4.106, 5.236, 17.509], [-2.025, 5.165, 17.591], [0.989, 0.883, 17.506], [1.069, 5.19, 17.467], [-3.599, 3.088, 19.118], [2.587, 2.964, 19.14], [-0.522, 3.042, 19.244], [-0.511, 7.344, 19.084]]}}], "notes_on_the_results": {"notes": ["in its cell the two crystals have mixed, so the interface isn't abrupt: the barrier there is that of the mixed layer found, and not of the contact's own crystal and face, and the interface energy includes the heat of that reaction, as far as this thin cell and short search let it go", "the search could add or remove atoms at the chemical potentials given, as if from a reservoir, and the interface energy includes what that gained; had the two crystals been their only source, with pure elements left over, the same cells would give 1.42 J/m², or less if those elements reacted in turn"]}, "run_times": ["structure search with the learned potential PET-MAD (140 atoms): 696 s on 16 vCPUs (AMD EPYC).", "r²SCAN relaxation in our DFT code (140 atoms): 75 s on 16 vCPUs (AMD EPYC).", "r²SCAN single point in our DFT code (140 atoms): 252 s on 16 vCPUs (AMD EPYC)."]}